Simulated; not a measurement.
{"formula": "Zr2IrAl", "space_group": "P2_1/m", "property": "optical response and colour of a metal", "method": {"name": "r²SCAN", "program": "dft", "known_error": "In our tests on 21 metals, its reflectance near 633 nm missed the measured one by 4 percentage points in the median, but by 19 to 28 in copper, TiN and AuAl₂, and in an earlier test by 38 in VN."}, "notes": ["The spectrum is that of independent particles, without local fields or spin–orbit coupling. The free electrons' damping isn't calculated, but taken as 0.1 eV. The transitions between bands are smeared by 0.1 eV, and their lifetimes, which would smooth peaks and dips, are left out.", "A reflectance is a flat surface's at normal incidence, and the colour is that of its mirror reflection in daylight. They and ε are means over polarisations. The film is free-standing and has that mean ε, and the sunlight is AM1.5G. The sphere is far smaller than the wavelength, and a value for a range is a mean over photon energy.", "The lowest plasmon is taken as the first energy at which ε₁ rises through zero with an ε₂ under 2, or under 5 if that zero is sharp. The strongest peak of energy loss can lie far higher. Over 8 eV ε₁ often grazes zero, so the plasmon can be many eV wide, and another zero could have counted. Its energy hasn't been tested against measurement."], "values": {"unscreened_plasma_energy_of_free_electrons_eV": 2.94, "least_unscreened_plasma_energy_over_polarisations_eV": 2.45, "polarisation_of_plasmon_and_onset": "in the direction in which the crystal conducts best", "lowest_plasmon_eV": 16.84, "interband_onset_eV": null, "reflectance_percent": {"450 nm": 45, "550 nm": 51, "633 nm": 52, "650 nm": 52}, "permittivity_at_633_nm": {"ε1": 2.7, "ε2": 20}, "interband_ε2": {"0.5 eV": 56, "0.75 eV": 36, "1 eV": 31, "1.25 eV": 32, "1.5 eV": 27, "2 eV": 19, "3 eV": 16, "5 eV": 11}, "colour_CIELAB": {"L*": 77, "a*": -1, "b*": 5, "C*": 5}, "sunlight_absorbed_by_an_opaque_piece_percent": 46, "daylight_through_a_10_nm_film_percent": 24, "width_of_hyperbolic_range_eV": 0.0, "absorption_of_a_small_sphere_in_water_um2_per_um3": {"400 to 700 nm": 14, "700 to 1350 nm": 4.7}, "mean_interband_ε2_from_800_to_2500_nm": 34}, "structure": {"cell": {"a": 5.68, "b": 4.353, "c": 6.758, "beta": 113.59}, "sites": [["Zr", "2e", 0.1695, 0.25, 0.4161], ["Zr", "2e", 0.2333, 0.25, 0.9183], ["Ir", "2e", 0.6477, 0.25, 0.3056], ["Al", "2e", 0.6622, 0.25, 0.7697]], "relaxed_in": "r²SCAN", "starting_structure": "a calculated one from the Alexandria database"}, "ground_state": {"method": "r²SCAN", "program": "dft", "energy_above_hull_meV_per_atom": 79, "magnetic_order": "none"}, "notes_on_the_results": {"notes": ["The free electrons' plasma energy is 2.94 eV (3.3 along b, 3.0 along c and 2.4 perpendicular to the bc plane). The plasmon is given for light polarised in the direction in which the crystal conducts best. That polarisation's ε₁ first rises through zero at 0.84 eV, but with an ε₂ of 35 that is too damped to count as a plasmon. The lowest zero that is sharp, or has little loss, is the plasmon at 16.84 eV.", "For light polarised in the direction in which the crystal conducts best, the ε₂ of the transitions between bands is already over 1 at 0.3 eV, the lowest energy that is looked at, so no onset is given. A clear window, in which it stays under 1 just above the plasmon, is looked for only where the plasmon lies under 5 eV.", "At 633 nm, by axis, ε is −3.8 + 22i nearly perpendicular to the ab plane, 5.4 + 18i along b and 6.4 + 19i at 8° from a. Depending on the polarisation, the reflectance runs from 48 to 58%, a contrast of 11 points by the unrounded values.", "The absorption of a small sphere of it in water has no strong, clear peak between 0.5 and 5 eV, but rises to 48 μm² per μm³ by 5 eV. The sphere's plasmon needs ε₁ near −3.5 and a small ε₂.", "From 1.28 eV to 2.73 eV, ε₁ is negative for one polarisation and positive for another, and that is the widest of several such stretches. But to count as hyperbolic it has to be larger in size than ε₂ in both, and no such range is 0.05 eV wide. Within that stretch it comes nearest at 1.72 eV, where ε is −6.1 + 26i perpendicular to the ab plane and 7.4 + 21i along a."]}, "run_times": {"this_property": ["r²SCAN single point with independent-particle optics (8 atoms, 420 k-points, 210-point k-mesh for the optics, 121 bands, k·p interpolation between the k-points): 2.1 min on 4 vCPUs (Intel Xeon)."]}}